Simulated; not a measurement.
{"formula": "Na3Tb2YTe6", "space_group": "C2/m", "property": "effective masses", "method": {"name": "r²SCAN+rVV10 without spin–orbit coupling or phonons, as the bare bands' conductivity masses, averaged over each edge's carriers at 300 K", "program": "Our DFT code and BoltzTraP2 26.3.1", "known_error": "We have no test with 4f electrons in the core, and in our tests against HSE06 with spin–orbit coupling, r²SCAN's mean masses were 8% off for the electrons of 12 semiconductors and 13% off for the holes of nine, which were mostly too light."}, "notes": ["A carrier's mass is the harmonic mean over directions.", "The distance to the next band is the least at one k-point, among the states within 0.1 eV of the edge.", "Spin–orbit coupling on its heavy atoms can change the masses markedly.", "Real 4f levels, which are left out, can lie within the gap, and then take the place of a band edge.", "Coordinates of k are in the reciprocal axes of the conventional cell.", "The remaining notes are on the crystal's structure and ground state.", "Tb is calculated as trivalent, with its 4f electrons held in the core, so their moment and levels are left out. Its PAW file is pslibrary's, regenerated with an added f projector that was set by agreement with VASP.", "The gap in r²SCAN+rVV10 is typically 20 to 30% too narrow, by our tests.", "With spin–orbit coupling a gap in r²SCAN+rVV10 is usually too narrow, so it needn't be nearer the real one than the gap without.", "The ground state's values with spin–orbit coupling are our DFT code's without it, plus the changes that VASP finds in r²SCAN, since our DFT code can't add it with our PAW files that hold 4f electrons in the core."], "caution": "The crystal's structure or ground state is in some doubt; see the notes after the results.", "structure": {"cell": {"a": 7.623, "b": 13.201, "c": 7.851, "beta": 108.88}, "sites": [["Na", "2a", 0, 0, 0], ["Na", "4g", 0, 0.3332, 0], ["Tb", "4h", 0, 0.1666, 0.5], ["Y", "2d", 0, 0.5, 0.5], ["Te", "4i", 0.2459, 0, 0.7362], ["Te", "8j", 0.2452, 0.3336, 0.7361]], "relaxed_in": "r²SCAN+rVV10", "starting_structure": "a calculated one from the Alexandria database"}, "values": {"electron_mass_mₑ": 0.45, "electron_masses_by_direction_mₑ": {"along b": 0.4, "along a": 0.4, "normal to the ab plane": 0.62}, "electron_density_of_states_mass_mₑ": 1.2, "effective_density_of_conduction_states_at_300_K_per_cm3": 3.5e+19, "conduction_bottom_at": "zone-boundary point k = (0, 1, 0)", "distance_to_the_next_conduction_band_eV": 0.33, "hole_mass_mₑ": 0.52, "hole_masses_by_direction_mₑ": {"along b": 0.38, "along a": 0.38, "normal to the ab plane": 2.3}, "hole_density_of_states_mass_mₑ": 1.0, "effective_density_of_valence_states_at_300_K_per_cm3": 2.7e+19, "valence_top_at": "Γ", "distance_to_the_next_valence_band_eV": 0.0}, "ground_state": {"method": "r²SCAN+rVV10", "program": "our DFT code", "energy_above_hull_meV_per_atom": 0, "magnetic_order_without_4f_moments": "none"}, "notes_on_the_results": {"notes": ["Two bands meet at the valence top, to within 5 meV.", "The remaining notes are on the crystal's structure and ground state.", "The ground state's band edges weren't searched for again with spin–orbit coupling, so its gap with that may be too wide."]}, "run_times": {"this_property": ["Our DFT code, r²SCAN+rVV10 single point with band energies, 6 runs (12 atoms, 3×3×3 k-mesh): from 12 s (bands at 52 k-points) to 29 s (bands at 293 k-points) on 16 vCPUs (Intel Xeon), summing to 2.1 min.", "BoltzTraP2, band interpolation and Boltzmann transport (12 atoms, 6 bands, 767 irreducible k-points): 35 s on 4 vCPUs (AMD EPYC).", "Together these used 36 vCPU-minutes."]}}